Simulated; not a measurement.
{"property": "energy of a planar fault", "host": "SiC", "host_structure": "4H", "fault": "double Shockley stacking fault (6,2) on (0 0 0 1)", "condition": "+2% of biaxial strain", "series": ["The double Shockley stacking fault (6,2) on (0 0 0 1) in 4H-SiC, by biaxial strain"], "definition": "The energy is the excess over the perfect crystal, for each unit of the fault's area. The fault's numbers are Zhdanov's, counted towards the Si face. A negative energy means that the faulted crystal lies below the perfect one. The strain lies in the fault's plane, and the crystal is free along the normal.", "method": "r²SCAN, with plane waves and PAW, in a periodic cell of 40 atoms with no vacuum, and one fault in its 50 Å. The stacking defines the structure, so none was searched for. The atoms and the cell relaxed along the normal, keeping the threefold symmetry. The plane waves faded out smoothly about a cutoff of 390 eV, with Gaussian smearing of 0.01 eV, and energies are taken to zero width. It was relaxed on 9×9×1 k-points, and its energy is on 15×15×1. The DFT code's search for lower electronic states ran on each final structure, and included magnetic ones. HSE06, PBEsol and LDA repeated it as single points on r²SCAN's structures, at 390, 390 and 390 eV. The structures were scaled by 1.000 for PBEsol and 0.994 for LDA, which brings the pure host to that functional's own volume. HSE06 took the coarser mesh, and its energies add r²SCAN's change from that to the finer one. TASK gave band edges alone. There is no spin–orbit coupling, and no vibration or temperature. Neighbours are listed out to 2.30 Å, or to 1.22 times the nearest one's distance if that is more.", "known_errors": "Against measured intrinsic, I2 and single Shockley faults in 20 semiconductors, the median error was 10% (6 mJ/m²) in r²SCAN, 11% in HSE06, 18% in PBEsol and 29% in LDA. r²SCAN missed by a factor of 1.7 to 4.6 in ZnO, where it was low, and in GaN, InN, BeO, ZnS and ZnSe, where it was high. Other stackings' energies weren't checked. Cells half as long again moved 14 faults' energies by 1.2 mJ/m² (0.5%) on average, and at most by 9 (2.5%). The effect of strain or of carriers hasn't been checked against measurements.", "fault_energy_mJ_per_m2": {"r2SCAN": -22.7, "HSE06": -10.0, "PBEsol": -1.4, "LDA": -2.9}, "agreement": "A method is within 2 of zero, so the sign is unsure. They span 21.3, or 230% of their mean size.", "band_edges": {"about": "These are one-electron levels of the repeated cell, with no exciton. Each shift is from the perfect crystal's edge, aligned by the atoms' potentials midway between faults, and a narrowing over the gap means that the bands overlap. r²SCAN looked for the edges at the crystal's valleys and along lines of the plane's zone, and the other functionals took its best k-points, which are in the cell's first two reciprocal vectors. A share is a level's within 10 Å of a fault's middle, where 40% of the atoms lie. A level that the fault binds weakly or repels depends on the faults' spacing, and on the field that their steps of potential leave between them. A shift away from the gap comes from the repetition, and a lone fault has none. Against 12 measured falls of an exciton's energy at stacking faults, HSE06's narrowing had a median error of 23% (0.03 eV). It was within 15% for six of seven faults in 4H-SiC and 78% too large for the (4,1) fault, and 31 to 52% too small in GaN, ZnO and GaAs. Other boundaries' levels weren't checked. Cells half as long again moved five narrowings by 0.02 eV (14%) on average, and more than doubled 3C-SiC's, which is polar.", "HSE06": {"perfect_gap_eV": 3.056, "narrowing_eV": 0.678, "last_filled_level": {"shift_eV": 0.013, "share_near_a_fault": 0.43, "k_in_the_plane": [0.0, 0.0]}, "first_empty_level": {"shift_eV": -0.665, "share_near_a_fault": 0.99, "k_in_the_plane": [0.5, 0.0]}}, "r2SCAN": {"perfect_gap_eV": 2.528, "narrowing_eV": 0.664, "last_filled_level": {"shift_eV": 0.014, "share_near_a_fault": 0.44, "k_in_the_plane": [0.0, 0.0]}, "first_empty_level": {"shift_eV": -0.649, "share_near_a_fault": 0.99, "k_in_the_plane": [0.5, 0.0]}}, "TASK": {"perfect_gap_eV": 2.92, "narrowing_eV": 0.771, "last_filled_level": {"shift_eV": 0.017, "share_near_a_fault": 0.43, "k_in_the_plane": [0.0, 0.0]}, "first_empty_level": {"shift_eV": -0.754, "share_near_a_fault": 0.99, "k_in_the_plane": [0.5, 0.0]}}, "agreement_on_the_narrowing": "The methods agree on the sign. They span 0.107, or 15% of their mean size."}, "rise_in_an_electron's_potential_energy_across_the_fault_towards_the_cation_face_eV": {"r2SCAN": -0.298, "HSE06": -0.3, "PBEsol": -0.29, "LDA": -0.291}, "at_the_fault_r2SCAN": {"energy_for_each_cell_of_the_plane_meV": -12.1, "area_of_that_cell_ang2": 8.53, "on_the_coarser_mesh_mJ_per_m2": -22.7, "expansion_along_the_normal_ang": -0.016, "layers_by_cubic_or_hexagonal_stacking": "chchchchccccchchchch", "nearest_inequivalent_atoms": [{"element": "C", "height_ang": -4.07, "stacking": "cubic", "neighbours_ang": "1 Si at 1.892, 3 Si at 1.914", "bader_charge_e": -2.85}, {"element": "Si", "height_ang": -3.46, "stacking": "cubic", "neighbours_ang": "1 C at 1.892, 3 C at 1.914", "bader_charge_e": 2.85}, {"element": "C", "height_ang": -1.56, "stacking": "cubic", "neighbours_ang": "1 Si at 1.892, 3 Si at 1.914", "bader_charge_e": -2.85}, {"element": "Si", "height_ang": -0.95, "stacking": "cubic", "neighbours_ang": "1 C at 1.892, 3 C at 1.914", "bader_charge_e": 2.85}, {"element": "C", "height_ang": 0.94, "stacking": "cubic", "neighbours_ang": "1 Si at 1.892, 3 Si at 1.914", "bader_charge_e": -2.85}, {"element": "Si", "height_ang": 1.56, "stacking": "cubic", "neighbours_ang": "1 C at 1.892, 3 C at 1.914", "bader_charge_e": 2.85}, {"element": "C", "height_ang": 3.45, "stacking": "cubic", "neighbours_ang": "1 Si at 1.892, 3 Si at 1.914", "bader_charge_e": -2.85}, {"element": "Si", "height_ang": 4.06, "stacking": "cubic", "neighbours_ang": "1 C at 1.891, 3 C at 1.914", "bader_charge_e": 2.85}]}, "perfect_crystal_r2SCAN": {"space_group": "P6_3mc (186)", "unstrained_cell_to_which_the_indices_refer": {"a_ang": 3.078, "b_ang": 3.078, "c_ang": 10.076, "alpha": 90.0, "beta": 90.0, "gamma": 120.0}, "bulk_modulus_at_fixed_shape_and_sites_GPa": 227, "unstrained_gap_eV": 2.61, "stress_xx_yy_zz_GPa_tension_positive": [11.4, 11.4, 0.0], "atoms": [{"element": "C", "neighbours_ang": "1 Si at 1.899, 3 Si at 1.913", "bader_charge_e": -2.85}, {"element": "Si", "neighbours_ang": "1 C at 1.892, 3 C at 1.913", "bader_charge_e": 2.86}, {"element": "Si", "neighbours_ang": "1 C at 1.899, 3 C at 1.916", "bader_charge_e": 2.84}]}, "structure_r2SCAN": {"space_group": "R3m (160)", "cell_ang": [[3.139, 0.0, 0.0], [1.57, 2.719, 0.0], [-1.57, 0.906, 50.197]], "atoms_ang": ["Si 0.000 0.000 0.008", "C 1.570 2.719 1.899", "Si 1.570 0.906 2.520", "C 1.570 0.906 4.417", "Si 1.570 2.719 5.029", "C 1.570 2.719 6.920", "Si 3.139 1.812 7.541", "C 3.139 1.812 9.439", "Si 1.570 2.719 10.051", "C 1.570 2.719 11.941", "Si 1.570 0.906 12.562", "C 1.570 0.906 14.460", "Si 1.570 2.719 15.072", "C 1.570 2.719 16.963", "Si 3.139 1.812 17.583", "C 3.139 1.812 19.481", "Si 1.570 2.719 20.094", "C 1.570 2.719 21.985", "Si 1.570 0.906 22.600", "C 1.570 0.906 24.492", "Si 0.000 1.812 25.107", "C 0.000 1.812 26.999", "Si 1.570 2.719 27.613", "C 1.570 2.719 29.506", "Si 1.570 0.906 30.120", "C 1.570 0.906 32.011", "Si 0.000 1.812 32.631", "C 0.000 1.812 34.529", "Si 1.570 0.906 35.141", "C 1.570 0.906 37.032", "Si 1.570 2.719 37.653", "C 1.570 2.719 39.550", "Si 1.570 0.906 40.162", "C 1.570 0.906 42.053", "Si 0.000 1.812 42.674", "C 0.000 1.812 44.572", "Si 1.570 0.906 45.184", "C 1.570 0.906 47.075", "Si 1.570 2.719 47.695", "C 1.570 2.719 49.593"]}, "run_times": ["r²SCAN relaxation of the perfect crystal, in the DFT code (8 atoms): 12 s on 8 vCPUs (AMD EPYC).", "r²SCAN relaxation of a fault, with single points of it and of the perfect crystal, in the DFT code (40 atoms): 109 s on 16 vCPUs (AMD EPYC).", "HSE06 single points on r²SCAN's structures, in the DFT code (40 atoms): 25 s on one H200.", "PBEsol search for the perfect crystal's volume, in the DFT code (8 atoms): 4 s on 8 vCPUs (AMD EPYC).", "PBEsol single points on r²SCAN's structures, in the DFT code (40 atoms): 44 s on 16 vCPUs (AMD EPYC).", "LDA search for the perfect crystal's volume, in the DFT code (8 atoms): 5 s on 8 vCPUs (AMD EPYC).", "LDA single points on r²SCAN's structures, in the DFT code (40 atoms): 38 s on 16 vCPUs (AMD EPYC).", "TASK single points on r²SCAN's structures, in the DFT code (40 atoms): 89 s on 16 vCPUs (AMD EPYC)."]}